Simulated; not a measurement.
{"formula": "Rb4IO6", "space_group": "R-3c", "property": "electric field gradients and quadrupole couplings", "method": {"name": "r²SCAN", "program": "dft", "known_error": "In our tests on 74 crystals, none a known magnet or with a U, 83 quadrupole couplings lay typically 10% from the measured ones, but small ones can be far off, and in four salts with nearly degenerate d orbitals Fe's Mössbauer splittings were mostly 1.6 to 3 times too large."}, "notes": ["The gradients are for atoms at rest. Vzz is the tensor's principal value of largest size. A coupling is the size of eQVzz/h, for the isotope's tabulated quadrupole moment Q (Stone, IAEA, INDC(NDS)-0833, 2021). A site's number counts its element's sites in the structure's order.", "Spin–orbit coupling is left out, which can move the gradients at and beside I. In our tests it moved some heavy elements' by next to nothing, and Bi's in Bi₂Se₃ by over half.", "The gradients are those of the magnetic state, whose order, uneven filling of the orbitals or slight distortion can give a site a gradient or an asymmetry that the structure's symmetry forbids. Where it makes a site's atoms differ, the largest is given. An NQR line leaves out the hyperfine field of that order, which would split it.", "The remaining notes are on the crystal's structure and ground state.", "Without a U, r²SCAN can turn an insulating oxide or halide with moments into a metal.", "r²SCAN can give a metal moments that are too large, or that the real one lacks, and can choose the wrong order."], "caution": "Some of these results are doubtful; see the notes after them.", "values": {"sites": {"Rb1": {"Vzz_1e21_V_per_m2": -18.0, "asymmetry": 0.0, "isotope": "87Rb", "quadrupole_coupling_size_MHz": 58.0, "highest_NQR_line_MHz": 29.0}, "Rb2": {"Vzz_1e21_V_per_m2": -8.77, "asymmetry": 0.08, "isotope": "87Rb", "quadrupole_coupling_size_MHz": 28.3, "highest_NQR_line_MHz": 14.2}, "I": {"Vzz_1e21_V_per_m2": -0.8, "asymmetry": 0.0, "Vzz_axis": "along c", "isotope": "127I", "quadrupole_coupling_size_MHz": 13.3, "highest_NQR_line_MHz": 3.99}, "O": {"Vzz_1e21_V_per_m2": 12.2, "asymmetry": 0.71, "isotope": "17O", "quadrupole_coupling_size_MHz": 7.55, "highest_NQR_line_MHz": 2.09}}}, "structure": {"cell": {"a": 10.622, "c": 13.708}, "sites": [["Rb", "6a", 0, 0, 0.25], ["Rb", "18e", 0.349, 0, 0.25], ["I", "6b", 0, 0, 0], ["O", "36f", 0.0123, 0.1513, 0.4207]], "relaxed_in": "r²SCAN", "starting_structure": "a calculated one from the Alexandria database"}, "ground_state": {"method": "r²SCAN", "program": "dft", "energy_above_hull_meV_per_atom": 43, "magnetic_order": "ferromagnetic", "kind_of_order_is_decided_in_this_method": false}, "notes_on_the_results": {"notes": ["By Löwdin's projections, I's p orbital along the axis of Vzz holds 0.84 electrons, and the two across it 0.84 each on average. These counts move charge from anions to cations, so they compare only between sites with like neighbours, and to about 0.03 electron. In our tests an imbalance of under 0.2 electron followed the gradient poorly.", "At Rb1, Rb2 and O, a coarser mesh of k-points may change the gradient by up to a quarter, or by 0.04 × 10²¹ V/m² where it is small.", "The remaining notes are on the crystal's structure and ground state.", "The magnetic order is undecided, since the lowest states are too close to rank with confidence.", "The ground state's Fermi level lies about 0.1 eV below a gap of about 2.7 eV, with 2 holes between them for every 22 atoms."]}, "run_times": {"this_property": ["r²SCAN single point with electric field gradients, 2 runs (22 atoms, spin-polarised): 44 s (256 k-points) and 72 s (500 k-points) on 16 vCPUs (Intel Xeon).", "r²SCAN single point (22 atoms, 256 k-points, spin-polarised): 97 s on 16 vCPUs (Intel Xeon).", "Together these used 57 vCPU-minutes."]}}